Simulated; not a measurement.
{"formula": "MgSiN2", "space_group": "Pna2_1", "property": "point defect", "of": {"defect": "N vacancy", "site": ["N", "4a", 0.1094, 0.1557, 0.423]}, "method": {"name": "DD-RSH-CAM supercell at one k-point, with the atoms held where r²SCAN left them after a search in PBEsol, and corrected for its size", "program": "VASP 6.6.1, with our DFT code for the band gap and the permittivities, and pydefect 0.10.1 for the correction", "known_error": "Seven anion vacancies' levels were 0.2 eV from measured ones on average."}, "notes": ["The remaining notes are on the crystal's structure and ground state.", "The gap in r²SCAN is typically 20 to 30% too narrow, by our tests."], "caution": "Some of these results are doubtful; see the notes after them.", "values": {"host_band_gap_eV": 6.45, "stable_charges": [3, 2, 1, 0, -1, -2], "transition_levels": [{"charges": "+3/+2", "above_valence_band_eV": 1.34, "below_conduction_band_eV": 5.11}, {"charges": "+2/+1", "above_valence_band_eV": 1.56, "below_conduction_band_eV": 4.89}, {"charges": "+1/0", "above_valence_band_eV": 4.34, "below_conduction_band_eV": 2.11}, {"charges": "0/-1", "above_valence_band_eV": 4.94, "below_conduction_band_eV": 1.51}, {"charges": "-1/-2", "above_valence_band_eV": 6.23, "below_conduction_band_eV": 0.22}]}, "structure": {"cell": {"a": 5.271, "b": 6.454, "c": 4.985}, "sites": [["Mg", "4a", 0.0846, 0.1228, 0], ["Si", "4a", 0.0701, 0.6255, 0.0124], ["N", "4a", 0.0484, 0.5953, 0.3594], ["N", "4a", 0.1094, 0.1557, 0.423]], "relaxed_in": "r²SCAN", "starting_structure": "a calculated one from the Materials Project"}, "ground_state": {"method": "r²SCAN", "program": "our DFT code", "energy_above_hull_meV_per_atom": 0, "magnetic_order": "none"}, "notes_on_the_results": {"notes": ["Charges from +3 to −3 were calculated, in a supercell of 64 atoms whose images lie 9.7 Å apart. There, at one mean-value k-point, away from Γ, VASP relaxed 17 defect structures with PBEsol, and then, with r²SCAN, the best at each charge that the defect held. A relaxation stops, often at its first step in the second functional, once it is predicted to gain under 4 meV more in the first or 8 meV in the second, and that gain is counted. One that runs out of steps may have up to 50 meV left. The size correction (after Kumagai and Oba) uses a static permittivity of 7.5 to 9.3 by axis. Of two sites it is on the one that is lowest at a charge of +3, by 0.09 eV in PBEsol. Its other charges were started only there, and on another site its levels may differ.", "VASP then ran DD-RSH-CAM on seven of the defect's structures and on the perfect cell, with the atoms held. Those are the states that were stable in r²SCAN or might become so, and the hybrid hasn't tested any other charge. The valence-band top is the perfect cell's highest level, moved by r²SCAN's step from its k-point to the true top, and the gap of 6.4 eV is DD-RSH-CAM's by our DFT code. DD-RSH-CAM's share of exact exchange falls from 100% at short range to 24% at long range, which is the inverse of the crystal's electronic permittivity, and is half way between at 0.3 Å.", "As the Fermi level rises through the gap, the defect's charge goes from +3 to +2, then +1, then 0, then −1, then −2. (+3/+2) lies 1.34 eV above the valence-band top and 5.11 eV below the conduction-band bottom. (+2/+1) lies 1.56 eV above the valence-band top and 4.89 eV below the conduction-band bottom. (+1/0) lies 4.34 eV above the valence-band top and 2.11 eV below the conduction-band bottom. (0/−1) lies 4.94 eV above the valence-band top and 1.51 eV below the conduction-band bottom. (−1/−2) lies 6.23 eV above the valence-band top and 0.22 eV below the conduction-band bottom.", "Counting from the valence-band top, the study from r²SCAN's energies, in HSE06's gap of 5.5 eV, has (+3/+2) at 0.60 eV; (+2/+1) at 0.92 eV; (+1/0) at 3.67 eV; (0/−1) at 4.34 eV; (−1/−2) at 5.52 eV. That puts (+3/+2) 4.93 eV, (+2/+1) 4.61 eV, (+1/0) 1.86 eV, (0/−1) 1.19 eV and (−1/−2) 0.01 eV below HSE06's conduction-band bottom.", "At a charge of +3, its 2 nearest Si (at first 1.76 Å away) move about 0.45 Å outwards, and its 2 nearest Mg (at first 2.11 Å away) move about 0.35 Å outwards. At a charge of +2, with one unpaired electron and 76% of the atoms' spin on six N and two Si, its 2 nearest Si (at first 1.76 Å away) move about 0.25 Å outwards, and its 2 nearest Mg (at first 2.11 Å away) move by 0.1 to 0.3 Å outwards. At a charge of +1, its 2 nearest Si (at first 1.76 Å away) move about 0.05 Å outwards, and its 2 nearest Mg (at first 2.11 Å away) move about 0.1 Å outwards. At a charge of 0, with one unpaired electron and 66% of the atoms' spin on two Si and one N, its 2 nearest Si (at first 1.76 Å away) move about 0.05 Å outwards, and its 2 nearest Mg (at first 2.11 Å away) move about 0.05 Å inwards. At a charge of −1, its 2 nearest Si (at first 1.76 Å away) move about 0.05 Å outwards, and its 2 nearest Mg (at first 2.11 Å away) move about 0.2 Å inwards.", "That near the conduction-band bottom, and at so high a charge, (−1/−2) may not lie in the gap at all, given the error of the correction for the cell's size.", "The charge +2 is stable by only 0.11 eV, which is within this method's error, so it may not be stable at all.", "The remaining notes are on the crystal's structure and ground state.", "Learned potentials relaxed some other structures of this formula and put them higher, and DFT didn't calculate them, so one may still be lower."]}, "run_times": {"this_property": ["Our DFT code, r²SCAN DFPT permittivity and Born charges with their ground state (16 atoms, 72 k-points, 288-point k-mesh for the field's response in a reduced basis): 45 s on 16 vCPUs (AMD EPYC).", "Our DFT code, RPA@r²SCAN dielectric matrix at one q-point with its ground state (16 atoms, 4 k-points, 707 empty bands, 150 eV screening cutoff): 16 s on 16 vCPUs (AMD EPYC).", "Our DFT code, DD-RSH-CAM single point (16 atoms, 36 k-points): 29 s on 16 vCPUs (Intel Xeon).", "Our DFT code, DD-RSH-CAM's screened stand-in single point with band energies (16 atoms, 36 k-points, bands at 1 k-point): 26 s on 16 vCPUs (Intel Xeon).", "Our DFT code, r²SCAN single point (16 atoms, 72 k-points): 8 s on 4 vCPUs (Intel Xeon).", "Our DFT code, HSE06 single point with band energies (16 atoms, 36 k-points, bands at 1 k-point): 19 s on 16 vCPUs (AMD EPYC).", "Our DFT code, r²SCAN single point with band energies (16 atoms, 108 k-points, bands at 4 k-points): 9 s on 4 vCPUs (AMD EPYC).", "Our DFT code, r²SCAN DFPT Γ-point phonons, permittivity and Born charges with their ground state (16 atoms, 72 k-points, 288-point k-mesh for the field's response in a reduced basis): 4.5 min on 16 vCPUs (AMD EPYC).", "pydefect, finite-size charge corrections, 26 runs: 2 to 3 s each on 4 vCPUs (AMD EPYC), summing to 61 s.", "Its runs, timed or not, include those on the perfect crystal, and the semilocal search for the defect's structures."]}}